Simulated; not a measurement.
{"material": "amorphous SiO₂/largely crystalline HfO₂ with an oxide layer of 75% Ag and 25% C", "family": "dipole layers between amorphous silica and largely crystalline hafnia", "design": {"dopant": "C", "codopant": "Ag", "share": 75}, "added_cations_1e14_per_cm2": {"Ag": 5.44, "C": 1.81}, "method": "Learned potentials made this structure. NEP89 quenched the two films, and PET-MAD relaxed them, and then, with every mass set to 25 u, melted the middle of the stack at 5000 K, held it at 3200 K for 4.5 ps, cooled it to 1400 K in 9 ps and then to 100 K, and relaxed it. r²SCAN at 500 eV (PAW, Γ point, dipole correction) then relaxed it for up to 12 steps, towards 0.12 eV/Å. Atoms tagged 0 stayed where the potentials put them, and those tagged 2 moved as one body. The undoped stacks' and crystalline oxides' values were calculated beforehand in the DFT code, with the same PAW files. A threshold shift is the vacuum step of a blank, which is the same stack with a layer of HfO₂, less this stack's. In trials with C alone, no chain of bonds joined the silica to the hafnia in 12 of 16 cells. The shift of such a cell is that of two separate faces with the oxide between them, and not of a bonded gate stack. About half of the carbon was free CO₂.", "check_against_measurements": "This method missed its check: for six elements, differences between mean shifts were 0.32 V off, where 0.25 was allowed and predicting no change gives 0.44. That supports a large change's direction, and not its size. The other quantities are unchecked. No measured shift was compared for Ag. No measured shift was compared for C.", "limits": "There is no silicon channel, gate metal or fixed charge, and the layer was put at the interface by hand. The potentials have no explicit long-range electrostatics. PET-MAD's energies favour large dipoles more than r²SCAN's do, so it probably exaggerates differences between layers. The slab's free faces can set its gap. The melt's height is fixed by an assumed volume for each oxide, which the added thickness mostly repeats.", "note": "This is one small glass. Its step scatters from glass to glass by 0.6 to 1.2 V, depending on the layer, so only the mean of many is a prediction. A state's shares are as the DFT code divides it among the atoms, and another division would give other shares.", "zero_of_the_shifts": "The blank only adds HfO₂ to HfO₂, which should shift nothing, yet its vacuum step lies 0.26 ± 0.05 V from that of the stack with no layer, for an unknown cause. So the zero of these shifts is unsure by about that much, and those from the blank were mostly more negative than the measured ones.", "threshold_shift_of_all_cells_V": {"mean": -0.906, "standard_error": 0.093, "cells": 125, "mean_from_the_stack_with_no_layer": -0.631}, "r2SCAN": {"vacuum_step_hafnia_less_silica_eV": 0.587, "slab_gap_eV": 2.5, "highest_filled_state_shares": {"O": 0.39, "Si": 0.0, "Hf": 0.03, "Ag": 0.58, "C": 0.0}, "lowest_empty_state_shares": {"O": 0.61, "Si": 0.22, "Hf": 0.05, "Ag": 0.11, "C": 0.0}, "threshold_shift_V": -2.107, "largest_force_left_eV_per_angstrom": 0.073, "dopants": {"Ag": {"effective_coordination_number": 3.04, "oxygen_bond_angstrom": 2.251, "share_of_its_oxygens_on_Si": 0.28, "share_of_its_oxygens_on_Hf": 0.78}, "C": {"effective_coordination_number": 2.97, "oxygen_bond_angstrom": 1.282, "share_of_its_oxygens_on_Si": 0.0, "share_of_its_oxygens_on_Hf": 0.67}}, "Si_O_Si_bridges": 46, "oxygens_on_one_Si": 4, "O_O_bonds": 0}, "structure_from_the_learned_potentials": {"cell_angstrom": [10.5, 10.5, 29.0], "elements": "O Si O Si O O O Si O O Si Si O O Si Si O Si O Si O O O O O O Si O O Si Si O Si O O O O O O O O O Si O Si Si Si Si O O O O O O O O Si Si O O O O Si Si O O Si O O O O Si O O Hf O Hf O O O O O O O Hf Hf O Hf O O O O O O O O O O O Hf O Hf O O O Hf Hf O Hf O Hf O O O O Hf O O O O O Hf Hf Hf O Hf O Hf O O O O O Hf Hf O Hf Hf Hf O Hf O Hf O Ag O O Ag O Ag C O O Ag C Ag O Ag O", "tags": "100110101110011100010110001110011100100000011001011110001000101100111110121121111111111222122111222222212111222122212121222111112221211222211122111111111111111", "positions_angstrom": [[6.345, 1.401, 12.177], [8.084, 5.656, 6.554], [2.458, 1.23, 7.75], [0.006, 2.707, 10.906], [4.085, 6.141, 9.88], [4.621, 7.228, 5.459], [2.566, 3.231, 9.726], [8.967, 0.831, 7.138], [3.94, 7.489, 12.123], [5.819, 8.046, 10.299], [2.824, 3.504, 11.284], [7.81, 8.662, 6.755], [7.625, 8.585, 8.388], [8.319, 5.916, 10.677], [3.148, 6.457, 11.168], [6.582, 9.162, 9.446], [8.011, 5.58, 8.182], [2.859, 3.557, 5.721], [8.404, 7.239, 6.227], [9.216, 6.539, 14.119], [5.014, 1.647, 7.196], [9.497, 7.761, 13.004], [9.383, 2.345, 12.001], [6.356, 9.006, 6.123], [0.539, 3.223, 7.918], [4.599, 8.04, 7.922], [5.82, 2.649, 11.241], [9.905, 4.005, 10.024], [6.36, 6.555, 12.344], [5.016, 5.669, 5.873], [3.93, 6.607, 8.348], [7.351, 10.082, 10.546], [1.231, 7.388, 9.169], [2.92, 5.019, 11.839], [9.648, 1.973, 6.189], [4.716, 5.544, 7.451], [0.613, 1.284, 10.257], [10.43, 6.488, 8.906], [6.643, 5.344, 5.789], [5.637, 10.237, 8.712], [2.336, 6.854, 8.106], [2.965, 3.714, 7.332], [6.07, 1.26, 8.344], [6.658, 3.997, 11.631], [5.503, 7.822, 11.871], [10.417, 3.417, 6.4], [4.815, 8.59, 6.393], [9.68, 9.291, 12.557], [9.85, 0.458, 8.432], [10.007, 9.517, 10.979], [8.254, 10.178, 12.898], [1.342, 3.072, 11.865], [1.759, 7.121, 10.692], [3.967, 4.629, 5.126], [7.546, 1.38, 7.696], [0.984, 8.976, 8.998], [6.867, 10.382, 12.052], [3.644, 0.997, 6.608], [3.87, 9.921, 6.178], [9.304, 4.615, 6.169], [4.236, 2.802, 11.652], [1.226, 3.705, 5.417], [9.206, 5.449, 9.397], [7.447, 5.409, 11.954], [8.76, 9.914, 6.35], [3.258, 1.998, 5.361], [0.144, 10.279, 9.66], [5.838, 9.25, 12.586], [5.973, 2.229, 9.674], [8.422, 5.368, 13.25], [0.061, 10.208, 13.547], [2.073, 2.758, 8.284], [3.166, 8.033, 17.93], [3.26, 9.202, 22.052], [9.375, 1.398, 13.735], [8.387, 6.46, 18.328], [1.508, 8.087, 22.338], [10.488, 5.376, 19.062], [1.581, 7.818, 20.092], [4.989, 2.761, 20.245], [0.323, 7.553, 17.55], [4.6, 4.061, 15.852], [5.084, 8.104, 20.263], [10.354, 2.075, 15.282], [3.404, 1.461, 19.706], [1.449, 4.049, 18.827], [1.843, 0.173, 19.529], [10.259, 0.174, 23.441], [8.507, 4.272, 23.867], [5.006, 4.271, 23.874], [1.568, 0.048, 16.635], [8.51, 1.466, 23.816], [1.511, 9.526, 23.864], [4.96, 0.406, 19.246], [0.034, 5.867, 14.784], [0.937, 4.176, 16.887], [10.258, 9.202, 22.051], [8.507, 9.524, 23.866], [5.008, 6.715, 23.817], [3.26, 5.422, 23.443], [10.255, 1.425, 21.856], [3.26, 0.171, 23.443], [1.505, 6.716, 23.81], [8.566, 2.319, 20.204], [1.504, 1.467, 23.813], [8.606, 2.247, 16.755], [10.111, 7.339, 19.552], [7.837, 1.766, 14.869], [6.759, 0.172, 23.443], [3.261, 3.952, 22.052], [8.507, 2.836, 22.341], [8.256, 10.488, 16.909], [6.754, 3.953, 22.053], [3.26, 1.425, 21.861], [5.009, 9.523, 23.87], [9.829, 5.742, 16.826], [6.753, 6.676, 21.861], [10.214, 9.543, 19.083], [6.756, 9.204, 22.051], [1.339, 2.586, 20.244], [10.258, 6.674, 21.856], [8.507, 8.087, 22.34], [6.757, 5.421, 23.445], [1.545, 9.21, 18.111], [2.749, 2.457, 18.04], [10.331, 0.968, 19.767], [8.404, 8.007, 20.315], [3.548, 6.956, 19.593], [1.511, 4.274, 23.866], [3.26, 6.675, 21.859], [5.012, 1.466, 23.819], [6.928, 2.328, 17.873], [8.51, 6.713, 23.81], [1.511, 2.04, 16.487], [6.755, 7.445, 19.222], [10.259, 3.95, 22.051], [5.008, 8.085, 22.342], [1.51, 2.836, 22.339], [10.259, 5.422, 23.44], [8.645, 4.172, 16.608], [6.559, 1.551, 19.7], [7.787, 10.47, 19.077], [5.007, 2.835, 22.343], [6.757, 1.427, 21.859], [5.802, 4.224, 18.062], [2.865, 2.836, 15.12], [8.57, 7.049, 15.504], [3.091, 6.616, 16.354], [6.987, 8.873, 17.76], [0.91, 4.16, 13.821], [7.68, 9.933, 17.905], [2.871, 5.06, 14.91], [2.942, 5.124, 19.261], [9.81, 9.064, 15.883], [3.458, 4.011, 15.299], [6.045, 2.784, 15.11], [5.342, 6.186, 18.673], [8.267, 4.425, 19.43], [10.313, 1.918, 17.97]]}, "structure_after_r2SCAN": {"cell_angstrom": [10.5, 10.5, 29.0], "elements": "O Si O Si O O O Si O O Si Si O O Si Si O Si O Si O O O O O O Si O O Si Si O Si O O O O O O O O O Si O Si Si Si Si O O O O O O O O Si Si O O O O Si Si O O Si O O O O Si O O Hf O Hf O O O O O O O Hf Hf O Hf O O O O O O O O O O O Hf O Hf O O O Hf Hf O Hf O Hf O O O O Hf O O O O O Hf Hf Hf O Hf O Hf O O O O O Hf Hf O Hf Hf Hf O Hf O Hf O Ag O O Ag O Ag C O O Ag C Ag O Ag O", "tags": "100110101110011100010110001110011100100000011001011110001000101100111110121121111111111222122111222222212111222122212121222111112221211222211122111111111111111", "positions_angstrom": [[6.343, 1.414, 12.171], [8.084, 5.656, 6.554], [2.458, 1.23, 7.75], [0.058, 2.731, 10.865], [4.102, 6.162, 9.876], [4.621, 7.228, 5.459], [2.592, 3.275, 9.702], [8.967, 0.831, 7.138], [3.971, 7.531, 12.107], [5.85, 8.063, 10.308], [2.852, 3.525, 11.27], [7.81, 8.662, 6.755], [7.625, 8.585, 8.388], [8.324, 5.921, 10.673], [3.175, 6.486, 11.174], [6.605, 9.184, 9.465], [8.011, 5.58, 8.182], [2.859, 3.557, 5.721], [8.404, 7.239, 6.227], [9.276, 6.68, 14.036], [5.014, 1.647, 7.196], [9.441, 7.838, 12.844], [9.427, 2.306, 11.91], [6.356, 9.006, 6.123], [0.539, 3.223, 7.918], [4.599, 8.04, 7.922], [5.853, 2.667, 11.24], [9.937, 4.032, 10.002], [6.366, 6.545, 12.343], [5.016, 5.669, 5.873], [3.93, 6.607, 8.348], [7.381, 10.113, 10.546], [1.231, 7.389, 9.175], [2.946, 5.039, 11.822], [9.648, 1.973, 6.189], [4.716, 5.544, 7.451], [0.713, 1.342, 10.154], [10.43, 6.488, 8.906], [6.643, 5.344, 5.789], [5.637, 10.237, 8.712], [2.336, 6.854, 8.106], [2.965, 3.714, 7.332], [6.07, 1.26, 8.344], [6.712, 4.001, 11.631], [5.545, 7.84, 11.887], [10.417, 3.417, 6.4], [4.815, 8.59, 6.393], [9.709, 9.379, 12.54], [9.85, 0.458, 8.432], [10.054, 9.635, 10.972], [8.32, 10.284, 12.894], [1.377, 3.083, 11.844], [1.779, 7.132, 10.686], [3.967, 4.629, 5.126], [7.546, 1.38, 7.696], [0.984, 8.976, 8.998], [6.924, 10.419, 12.069], [3.644, 0.997, 6.608], [3.87, 9.921, 6.178], [9.304, 4.615, 6.169], [4.268, 2.832, 11.616], [1.226, 3.705, 5.417], [9.209, 5.458, 9.404], [7.481, 5.422, 11.975], [8.76, 9.914, 6.35], [3.258, 1.998, 5.361], [0.191, 10.319, 9.641], [5.925, 9.255, 12.598], [5.992, 2.238, 9.664], [8.486, 5.438, 13.246], [0.147, 10.226, 13.536], [2.073, 2.758, 8.284], [3.532, 8.487, 17.753], [3.64, 9.758, 21.875], [9.596, 1.5, 13.713], [8.745, 6.868, 18.247], [1.888, 8.643, 22.161], [10.896, 5.851, 18.866], [1.961, 8.323, 19.909], [5.346, 3.285, 20.065], [0.668, 8.005, 17.34], [4.924, 4.44, 15.56], [5.435, 8.62, 20.097], [10.683, 2.357, 15.069], [3.777, 1.963, 19.533], [1.844, 4.521, 18.618], [2.218, 0.662, 19.336], [10.639, 0.73, 23.264], [8.887, 4.828, 23.69], [5.386, 4.827, 23.697], [2.013, 0.481, 16.439], [8.89, 2.022, 23.639], [1.89, 10.082, 23.687], [5.338, 0.917, 19.092], [0.198, 6.186, 14.612], [1.261, 4.605, 16.695], [10.638, 9.758, 21.874], [8.887, 10.08, 23.69], [5.388, 7.27, 23.64], [3.64, 5.978, 23.266], [10.635, 1.98, 21.679], [3.64, 0.727, 23.266], [1.885, 7.272, 23.632], [8.94, 2.874, 20.022], [1.884, 2.023, 23.636], [8.947, 2.608, 16.632], [10.502, 7.807, 19.392], [8.103, 1.974, 14.825], [7.138, 0.728, 23.266], [3.641, 4.508, 21.875], [8.886, 3.392, 22.164], [8.638, 10.868, 16.899], [7.134, 4.509, 21.876], [3.64, 1.981, 21.684], [5.389, 10.079, 23.693], [10.137, 6.125, 16.72], [7.133, 7.232, 21.684], [10.604, 10.007, 18.894], [7.136, 9.759, 21.874], [1.724, 3.09, 20.058], [10.638, 7.23, 21.679], [8.887, 8.643, 22.163], [7.137, 5.977, 23.268], [1.912, 9.665, 17.922], [3.113, 2.914, 17.829], [10.726, 1.426, 19.615], [8.835, 8.529, 20.159], [3.914, 7.438, 19.429], [1.891, 4.83, 23.689], [3.639, 7.231, 21.682], [5.392, 2.022, 23.642], [7.258, 2.748, 17.684], [8.889, 7.269, 23.634], [1.854, 2.436, 16.322], [7.127, 7.806, 19.295], [10.639, 4.506, 21.874], [5.388, 8.641, 22.165], [1.89, 3.392, 22.162], [10.639, 5.978, 23.263], [9.008, 4.523, 16.476], [6.917, 2.072, 19.55], [8.216, 10.994, 19.063], [5.387, 3.391, 22.166], [7.137, 1.983, 21.682], [6.148, 4.702, 17.834], [3.137, 3.263, 14.875], [8.664, 7.237, 15.411], [3.48, 7.05, 16.175], [7.405, 9.298, 17.86], [1.107, 4.426, 13.813], [8.084, 10.363, 17.94], [3.17, 5.495, 14.727], [3.312, 5.611, 19.059], [9.866, 9.256, 15.815], [3.758, 4.428, 15.061], [6.245, 2.912, 15.08], [5.71, 6.626, 18.595], [8.64, 4.887, 19.253], [10.69, 2.333, 17.79]]}, "run_times": ["melt and quench of 2 cells with the learned potential PET-MAD, 64 runs (159 atoms): 2,135 to 7,452 s each on 4 vCPUs (AMD EPYC, Intel Xeon).", "r²SCAN relaxation, 126 runs (159 atoms): 114 to 886 s each on 16 vCPUs (AMD EPYC, Intel Xeon).", "HSE06 single point, 4 runs (159 atoms): 567 to 666 s each on 16 vCPUs (AMD EPYC, Intel Xeon)."]}